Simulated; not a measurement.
{"formula": "Ni13Pt3", "space_group": "Amm2", "property": "magnetocrystalline anisotropy and orbital moments", "method": {"name": "r²SCAN with spin–orbit coupling, in the projected form, by second variation, summed by tetrahedra, without the spins' canting", "program": "dft", "known_error": "On 20 ferromagnetic metals in our tests, given their measured structures and orders, it had the measured easy direction for 16 and the anisotropy constant within a factor of two for 10, but another order can reverse its sign. r²SCAN has no unique form for spins that can tilt. On 60 random magnets with small cells, in the DFT code but with smearing, older PAW data and coarser k-meshes, the spin–orbit part in its multicollinear form, which we trust less, differed from the projected form's by a median of 21%, and had the other sign for 6."}, "notes": ["The anisotropy field is 2K/M, the magnetic hardness is √(K/μ₀M²), and the bound on the energy product is for a coercivity as large as that field.", "With so heavy an element, second variation can be a third off a self-consistent result.", "The anisotropy is for 0 K, and includes the dipolar energy. We haven't tested the orbital moments against measurements.", "An element's sites are numbered as they come in the structure.", "The remaining notes are on the crystal's structure and ground state.", "r²SCAN can give a metal moments that are too large, or that the real one lacks, and can choose the wrong order."], "structure": {"cell": {"a": 7.168, "b": 7.147, "c": 7.233}, "sites": [["Ni", "2a", 0, 0, 0], ["Ni", "2a", 0, 0, 0.4829], ["Ni", "2b", 0.5, 0, 0.4876], ["Ni", "4c", 0.2464, 0, 0.2478], ["Ni", "4d", 0, 0.2404, 0.2417], ["Ni", "4e", 0.5, 0.2472, 0.2486], ["Ni", "8f", 0.2437, 0.2488, 0.4915], ["Pt", "2b", 0.5, 0, 0.0054], ["Pt", "4c", 0.243, 0, 0.7376]], "relaxed_in": "r²SCAN", "starting_structure": "a calculated one from the Alexandria database"}, "values": {"anisotropy_constant_MJ_per_m3": 0.58, "anisotropy_energy_meV_per_magnetic_atom": 0.051, "easy_axis": "b", "hard_axis": "a", "direction_is_clear_of_the_k_point_error": true, "anisotropy_field_T": 2.1, "magnetic_hardness_parameter": 1.22, "bound_on_the_energy_product_kJ_per_m3": 97, "spin_magnetisation_T": 0.7, "orbital_moments_μB": {"spins along b": {"Ni1": 0.035, "Ni2": 0.021, "Ni3": 0.034, "Ni4": 0.042, "Ni5": 0.057, "Ni6": 0.044, "Ni7": 0.049, "Pt1": 0.077, "Pt2": 0.11}, "spins along c": {"Ni1": 0.06, "Ni2": 0.042, "Ni3": 0.058, "Ni4": 0.053, "Ni5": 0.032, "Ni6": 0.025, "Ni7": 0.04, "Pt1": 0.089, "Pt2": 0.114}}}, "ground_state": {"method": "r²SCAN", "program": "dft", "energy_above_hull_meV_per_atom": 23, "magnetic_order": "ferromagnetic"}, "notes_on_the_results": {"notes": ["Spin–orbit coupling is added to the collinear state by second variation. In r²SCAN the spin moments within atomic spheres are Ni1 0.92, Ni2 0.81, Ni3 0.93, Ni4 0.85, Ni5 0.87, Ni6 0.82, Ni7 0.83, Pt1 0.33, Pt2 0.33 μB. The magnetic atoms are taken to be those of Ni1, Ni2, Ni3, Ni4, Ni5, Ni6 and Ni7.", "The easiest direction is b. Spins along c cost 0.051 meV per magnetic atom more, and along a, the hardest, 0.136. The barrier between the first two is K = 0.58 MJ/m³, to within about 0.07 from the k-points and how they are summed.", "In meV per magnetic atom, the energy along c less that along b is made of +0.056 from spin–orbit coupling in second variation with smearing, −0.005 from removing the smearing and +0.000 from the dipolar fields between the atoms (without a sample's shape). Half the change in each element's spin–orbit energy is Ni +0.022, Pt +0.036. That splits what two elements cause together equally between them, and would add up to the first part if second order were exact.", "Orbital moments are means over a site's atoms, projected on orthogonalised (Löwdin) atomic orbitals, in second variation, and positive where parallel to the atom's spin.", "The dipolar part is summed over the spin density of the run without spin–orbit coupling. It leaves out each atom's field on itself, taking an atom to be all the points that lie nearest to it.", "In its projected form, r²SCAN sees the spin density only along the direction that is being tested, so a tilt of the spins away from that direction has no exchange field. Symmetry lets the spins cant when they lie along some of these directions. The projected form leaves out the energy of that canting, which can exceed the whole anisotropy, and reverse its sign.", "The finest k-mesh has 5,832 points. The directions' energies are summed on it by tetrahedra, which have no smearing but converge more slowly with the k-mesh. The density, the spin and orbital moments and the elements' shares have a Gaussian smearing of 0.1 eV. The PAW data and the cutoff, of 627 eV, are the defaults of the DFT code."]}, "run_times": {"this_property": ["r²SCAN single point (16 atoms, 216 k-points, spin-polarised): 1.9 min on 8 vCPUs (Intel Xeon).", "NumPy and SciPy, dipolar sum over the spin density: 11 s on 8 vCPUs (Intel Xeon).", "r²SCAN single point with force-theorem magnetic anisotropy, continued from the converged state, 2 runs (16 atoms, 216 k-points, spin-polarised): 8.4 min (1,728-point k-mesh for the non-self-consistent bands) and 19 min (5,832-point k-mesh for the non-self-consistent bands) on 8 vCPUs (Intel Xeon).", "Together these used 3.9 vCPU-hours."]}}